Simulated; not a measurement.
{"formula": "K3La2ScS6", "space_group": "C2/m", "property": "Bader charges", "method": {"name": "r²SCAN+rVV10, with Bader's analysis of the density", "program": "our DFT code", "known_error": "In our tests on over 100 crystals, our DFT code's and VASP's mean charges of an element differed by 0.01 e in the median, and by about 0.3 e at most, in perchlorates, where our DFT code's match a calculation with all the electrons."}, "notes": ["A Bader charge is not an oxidation state: in a salt it's usually smaller, and in an alloy it also counts how the atoms share the space.", "Our own script averages the atoms' charges, and gives any maximum of the density on a bond between two like atoms of a non-metal or metalloid to those atoms.", "The remaining notes are on the crystal's structure and ground state.", "The gap in r²SCAN+rVV10 is typically 20 to 30% too narrow, by our tests."], "structure": {"cell": {"a": 7.142, "b": 12.373, "c": 7.638, "beta": 108.26}, "sites": [["K", "2a", 0, 0, 0], ["K", "4g", 0, 0.3313, 0], ["La", "4h", 0, 0.1665, 0.5], ["Sc", "2d", 0, 0.5, 0.5], ["S", "4i", 0.2598, 0, 0.7048], ["S", "8j", 0.2232, 0.3453, 0.7053]], "relaxed_in": "r²SCAN+rVV10", "starting_structure": "a calculated one from the Alexandria database"}, "values": {"mean_charges_e": {"K": 0.8, "La": 1.91, "Sc": 1.91, "S": -1.36}, "mean_basin_volumes_Å3": {"K": 21.2, "La": 21.2, "Sc": 10.7, "S": 34.0}}, "ground_state": {"method": "r²SCAN+rVV10", "program": "our DFT code", "energy_above_hull_meV_per_atom": 28, "magnetic_order": "none"}, "run_times": {"this_property": ["Our DFT code, r²SCAN+rVV10 single point with Bader charges (12 atoms, 135 k-points): 5 s on 16 vCPUs (AMD EPYC)."]}}